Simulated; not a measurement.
{"formula": "Zn3Fe8GaO16", "space_group": "Pm", "property": "magnetic ground state among collinear orders", "method": {"name": "r²SCAN+U (U = 2.5 eV on Fe)", "program": "dft", "known_error": "On oxides and halides with a U in our tests, it told rightly whether a magnet has a net moment or is an antiferromagnet in 158 of 184, missed measured ordered moments by 0.3 μB on average, and gave an order to 10 of 11 that really have none. Its competing phases and elements may have used one too. Put on one zero, their energies agreed within 0.13 meV per atom in nine of ten, but about one magnetic run in fifty ended in another state."}, "notes": ["The moments are spins alone, and a site's is that within a sphere whose radius is about 0.4 of its atom's shortest bond.", "A label such as Fe5 counts that element's sites, in the structure's order.", "In our tests on oxides, the gap in r²SCAN with a U missed measured ones by 0.5 eV on average, and was about as often too wide as too narrow.", "With a U, an order of the d orbitals can distort a crystal far more than it really does."], "caution": "Some of these results are doubtful; see the notes after them.", "structure": {"cell": {"a": 5.955, "b": 5.998, "c": 8.425, "beta": 90.21}, "sites": [["Zn", "1a", 0, 0, 0], ["Zn", "1a", 0.4977, 0, 0.2443], ["Zn", "1b", 0.5027, 0.5, 0.4988], ["Fe", "1a", 0.2481, 0, 0.6207], ["Fe", "1a", 0.7437, 0, 0.6229], ["Fe", "1b", 0.2484, 0.5, 0.1243], ["Fe", "1b", 0.7488, 0.5, 0.1239], ["Fe", "2c", 0.4961, 0.2459, 0.8681], ["Fe", "2c", 0.9999, 0.2495, 0.3734], ["Ga", "1b", 0.9927, 0.5, 0.7452], ["O", "1a", 0.2254, 0, 0.3779], ["O", "1a", 0.269, 0, 0.8673], ["O", "1a", 0.729, 0, 0.8647], ["O", "1a", 0.7693, 0, 0.3834], ["O", "1b", 0.2308, 0.5, 0.3627], ["O", "1b", 0.2541, 0.5, 0.8748], ["O", "1b", 0.7383, 0.5, 0.8786], ["O", "1b", 0.7687, 0.5, 0.3598], ["O", "2c", 0.4978, 0.2729, 0.1078], ["O", "2c", 0.5082, 0.238, 0.6347], ["O", "2c", 0.9877, 0.2476, 0.6166], ["O", "2c", 0.9986, 0.2709, 0.1321]], "relaxed_in": "r²SCAN+U (U = 2.5 eV on Fe)", "starting_structure": "a guess, made by putting other elements into another crystal's structure, and relaxing or resizing it with learned potentials"}, "values": {"magnetic_order": "ferrimagnetic", "kind_of_order_is_decided_in_this_method": true, "net_moment_μB_per_formula_unit": 1.0, "magnetisation_T": 0.039, "site_moments_μB": {"Fe5": -3.96, "Fe2": -3.96, "Fe1": -3.49, "Fe6": 4.0, "Fe4": 3.99, "Fe3": 4.0, "O10": -0.26, "O3": -0.3, "O2": -0.27, "O9": 0.11, "O4": 0.11, "O1": 0.17, "O7": -0.07, "O6": -0.08, "O12": 0.29, "O8": 0.29, "O5": 0.3}, "list_of_orders": [{"order": "spins opposed in none of the Fe–Fe pairs at 2.94 Å, half at 2.98 Å, none at 3.01 Å and none at 3.04 Å", "energy_meV_per_magnetic_atom": -2.0}, {"order": "the ground state's order (spins opposed in none of the Fe–Fe pairs at 2.94 Å, none at 2.98 Å, all at 3.01 Å and none at 3.04 Å)", "energy_meV_per_magnetic_atom": -0.8}, {"order": "parallel spins", "energy_meV_per_magnetic_atom": 0}, {"order": "spins opposed in 2/3 of the Fe–Fe pairs at 2.94 Å, half at 2.98 Å, none at 3.01 Å and none at 3.04 Å", "energy_meV_per_magnetic_atom": 1.9}]}, "ground_state": {"method": "r²SCAN+U", "program": "dft", "energy_above_hull_meV_per_atom": 16}, "notes_on_the_results": {"notes": ["By their coarse meshes of k-points, the list's energies can be several meV off.", "The crystal's relaxation began in space group P-4m2 with 28 atoms in the primitive cell, and didn't keep that symmetry.", "Spins are parallel out to 2.94 Å, and opposed in all of the Fe1–Fe6 pairs at 2.96 Å and in none of the Fe3–Fe4 pairs at 2.98 Å.", "This is the lowest state found from 52 collinear starts. The list's distances and energies, per Fe, are from rougher runs with fewer k-points, on the structure relaxed from parallel spins. With the two compared states relaxed and with the full k-points, this state lies 12.8 meV per Fe below parallel spins. The order that is lowest in the list ends 10.1 meV per Fe above this one. The list leaves out further states, from +2.2 up.", "This order ends lower than in the list, after a relaxation that shifts atoms by up to 0.07 Å.", "This order would keep the crystal's symmetry, but gains by a distortion that changes it, to which another order led.", "The electrons with a U may settle in several states, and this is the lowest that a search found in this cell. The orbitals with a U have less symmetry than the starting structure, and the atoms were free to follow."]}}